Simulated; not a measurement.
{"formula": "Sc3Pt2Ga9", "space_group": "Immm", "property": "optical response and colour of a metal", "method": {"name": "r²SCAN", "program": "dft", "known_error": "In our tests on 21 metals, its reflectance near 633 nm missed the measured one by 4 percentage points in the median, but by 19 to 28 in copper, TiN and AuAl₂, and in an earlier test by 38 in VN."}, "notes": ["The spectrum is that of independent particles, without local fields or spin–orbit coupling. The free electrons' damping isn't calculated, but taken as 0.1 eV. The transitions between bands are smeared by 0.1 eV, and their lifetimes, which would smooth peaks and dips, are left out.", "A reflectance is a flat surface's at normal incidence, and the colour is that of its mirror reflection in daylight. They and ε are means over polarisations. The film is free-standing and has that mean ε, and the sunlight is AM1.5G. The sphere is far smaller than the wavelength, and a value for a range is a mean over photon energy.", "The lowest plasmon is taken as the first energy at which ε₁ rises through zero with an ε₂ under 2, or under 5 if that zero is sharp. The strongest peak of energy loss can lie far higher. Over 8 eV ε₁ often grazes zero, so the plasmon can be many eV wide, and another zero could have counted. Its energy hasn't been tested against measurement."], "structure": {"cell": {"a": 4.042, "b": 9.881, "c": 11.923}, "sites": [["Sc", "2a", 0, 0, 0], ["Sc", "4i", 0, 0, 0.3195], ["Pt", "4h", 0, 0.2137, 0.5], ["Ga", "2d", 0.5, 0, 0.5], ["Ga", "8l", 0, 0.2854, 0.1351], ["Ga", "8l", 0, 0.3777, 0.3373]], "relaxed_in": "r²SCAN", "starting_structure": "a guess, made by putting other elements into a known structure and scaling its cell"}, "values": {"unscreened_plasma_energy_of_free_electrons_eV": 3.87, "least_unscreened_plasma_energy_over_polarisations_eV": 2.53, "polarisation_of_plasmon_and_onset": "along a", "lowest_plasmon_eV": 15.07, "interband_onset_eV": null, "reflectance_percent": {"450 nm": 56, "550 nm": 56, "633 nm": 58, "650 nm": 58}, "permittivity_at_633_nm": {"ε1": 4.7, "ε2": 28}, "interband_ε2": {"0.5 eV": 32, "0.75 eV": 27, "1 eV": 31, "1.25 eV": 29, "1.5 eV": 27, "2 eV": 27, "3 eV": 19, "5 eV": 8.4}, "colour_CIELAB": {"L*": 80, "a*": 1, "b*": 0, "C*": 1}, "sunlight_absorbed_by_an_opaque_piece_percent": 42, "daylight_through_a_10_nm_film_percent": 17, "width_of_hyperbolic_range_eV": 0.0, "absorption_of_a_small_sphere_in_water_um2_per_um3": {"400 to 700 nm": 11, "700 to 1350 nm": 4.1}, "mean_interband_ε2_from_800_to_2500_nm": 29}, "ground_state": {"method": "r²SCAN", "program": "dft", "energy_above_hull_meV_per_atom": 57, "magnetic_order": "none"}, "notes_on_the_results": {"notes": ["The free electrons' plasma energy is 3.87 eV (4.6 along a, 4.2 along b and 2.5 along c). The plasmon is given for light polarised along a, where the crystal conducts best. That polarisation's ε₁ first rises through zero at 0.95 eV, but with an ε₂ of 22 that is too damped to count as a plasmon. The lowest zero that is sharp, or has little loss, is the plasmon at 15.07 eV.", "For light polarised along a, the ε₂ of the transitions between bands is already over 1 at 0.3 eV, the lowest energy that is looked at, so no onset is given. A clear window, in which it stays under 1 just above the plasmon, is looked for only where the plasmon lies under 5 eV.", "At 633 nm, by axis, ε is 7.7 + 29i along a, −4.8 + 23i along b and 11 + 31i along c. Depending on the polarisation, it reflects 56% along a, 60% along b and 57% along c, a contrast of 4 points.", "The absorption of a small sphere of it in water has no strong, clear peak between 0.5 and 5 eV, but rises to 64 μm² per μm³ by 5 eV. The sphere's plasmon needs ε₁ near −3.5 and a small ε₂.", "From 1.67 eV to 2.29 eV, ε₁ is negative for one polarisation and positive for another, and that is the widest of several such stretches. But to count as hyperbolic it has to be larger in size than ε₂ in both, and no such range is 0.05 eV wide. Within that stretch it comes nearest at 1.96 eV, where ε is 7.7 + 29i along a, −4.8 + 23i along b and 11 + 31i along c."]}, "run_times": {"this_property": ["r²SCAN single point with independent-particle optics (14 atoms, 288 k-points, 144-point k-mesh for the optics, 191 bands, k·p interpolation between the k-points): 2.6 min on 4 vCPUs (AMD EPYC)."]}}